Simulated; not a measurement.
{"formula": "Fe2CrSe4", "space_group": "Cm", "property": "relaxed structure and formation energy", "method": {"name": "r²SCAN", "program": "dft", "known_error": "On compounds other than oxides and halides in our tests, it missed measured formation enthalpies by 0.06 eV per atom and volumes by 1.6% on average. Its competing phases and elements may have used any of our builds. Put on one zero, their energies agreed within 0.13 meV per atom in nine of ten, but about one magnetic run in fifty ended in another state."}, "notes": ["A learned potential took the relaxation's first steps, and DFT finished it. No distortion of lower symmetry was looked for, except any that an order of spins or orbitals brings, so the crystal may be unstable against one.", "The hull is built from a list of measured and predicted phases of these elements, in the same method. Most of those were relaxed by a learned potential and then loosely by DFT, which in a few left the potential's cell as it was.", "In our tests the cohesive energies of 22 transition metals missed by 0.4 eV per atom on average, and a compound carries its elements' errors in proportion.", "A label such as Fe1 counts that element's sites, in the structure's order.", "Its gap is called direct or indirect in the zone of the magnetic cell, which is twice as large as the crystal's primitive cell and folds its bands.", "r²SCAN's large moments can open a gap in a chalcogenide or pnictide of Fe, Co or Ni that is really a metal, as FeSe is, though a real gap may also be over twice as wide.", "r²SCAN can choose the wrong magnetic order, or give one to a crystal that really has none."], "caution": "Some of these results are doubtful; see the notes after them.", "structure": {"cell": {"a": 13.187, "b": 3.662, "c": 6.468, "beta": 119.66}, "sites": [["Fe", "2a", 0, 0, 0], ["Fe", "2a", 0.2338, 0, 0.2883], ["Cr", "2a", 0.5001, 0, 0.5685], ["Se", "2a", 0.1309, 0, 0.831], ["Se", "2a", 0.3668, 0, 0.7393], ["Se", "2a", 0.6061, 0, 0.3257], ["Se", "2a", 0.8739, 0, 0.2659]], "relaxed_in": "r²SCAN", "before_relaxation": {"source": "a calculated one from the Materials Project", "space_group": "Cm", "cell": {"a": 12.724, "b": 3.544, "c": 6.263, "beta": 118.65}, "sites": [["Fe", "2a", 0, 0, 0], ["Fe", "2a", 0.2553, 0, 0.2943], ["Cr", "2a", 0.5152, 0, 0.5785], ["Se", "2a", 0.1453, 0, 0.8467], ["Se", "2a", 0.371, 0, 0.7378], ["Se", "2a", 0.6233, 0, 0.3168], ["Se", "2a", 0.8899, 0, 0.2584]]}}, "values": {"formation_energy_eV_per_atom": -0.503, "energy_above_hull_meV_per_atom": 71, "cohesive_energy_eV_per_atom": 3.78, "band_gap_eV": 0.29, "gap_is_direct": false, "least_direct_gap_eV": 0.35, "density_g_per_cm3": 5.87, "volume_Å3_per_atom": 19.39, "magnetic_order": "antiferromagnetic", "kind_of_order_is_decided_in_this_method": true, "net_moment_μB_per_formula_unit": 0.0, "dimensions_of_bonding": 3, "is_polar": true, "nearest_neighbours_Å": {"Fe–Se": 2.46, "Cr–Se": 2.5}, "neighbours": {"Fe1 and Fe2": "6 Se at 2.46 to 2.93 Å and 1 Fe at 2.70 Å [FeSe₆ octahedron, uneven bonds, angles 76 to 98°]", "Cr": "6 Se at 2.50 to 2.59 Å [CrSe₆ octahedron, angles 83 to 96°]", "Se1": "2 Fe at 2.46 and 2.57 Å and 2 Cr at 2.51 Å", "Se2": "1 Cr at 2.50 Å and 3 Fe (2 at 2.52 and 1 at 2.55 Å)", "Se3": "1 Cr at 2.57 Å and 4 Fe (2 at 2.58 and 2 at 2.61 Å)", "Se4": "2 Cr at 2.59 Å and 3 Fe (2 at 2.65 and 1 at 2.93 Å)"}, "shortest_distances_of_other_pairs_Å": {"Fe–Cr": 3.05, "Cr–Cr": 3.66}, "lowest_mixture_of_other_formulas": [{"formula": "Fe4Se5", "space_group": "P4/n", "share_of_atoms": 0.643, "formation_energy_eV_per_atom": -0.429, "structure_is_from": "our own calculations"}, {"formula": "Cr2Se3", "space_group": "R-3", "share_of_atoms": 0.357, "formation_energy_eV_per_atom": -0.834, "structure_is_from": "the Materials Project"}], "energy_above_that_mixture_meV_per_atom": 71}, "notes_on_the_results": {"notes": ["Through its 6 Se, Fe1 shares a face with 1 Fe, edges with 2 Fe and 4 Cr, and corners with 6 Fe (Fe–Se–Fe 122 to 130°). Through its 6 Se, Fe2 shares faces with 1 Fe and 1 Cr, edges with 2 Fe, and corners with 6 Fe (Fe–Se–Fe 122 to 130°) and 6 Cr. Through its 6 Se, Cr shares a face with 1 Fe, edges with 4 Fe and 2 Cr, and corners with 6 Fe.", "The formation energy is relative to ferromagnetic bcc Fe, antiferromagnetic bcc Cr and trigonal Se.", "Only estimates put some other structures of this formula higher, so one may still be lower. They rest partly on a stored DFT result in the DFT code's r²SCAN, and partly on a structure that a learned potential relaxed, and DFT didn't."]}, "run_times": {"relaxation_and_ground_state": ["The learned potential PET-OMat, first guess at the structure, which DFT may not use (7 atoms): 9 s on 4 vCPUs (Intel Xeon).", "r²SCAN single point, 8 runs (7 atoms): from 15 s (240 k-points, light settings) to 47 s (240 k-points, spin-polarised, light settings) on 4 vCPUs (AMD EPYC), summing to 4.2 min.", "r²SCAN single point, 24 runs (spin-polarised): from 10 s (14 atoms, 135 k-points, light settings) to 58 s (14 atoms, 384 k-points) on 16 vCPUs (AMD EPYC), summing to 9.1 min.", "r²SCAN relaxation, 7 runs (spin-polarised): from 25 s (14 atoms, 72 k-points, 6 steps) to 1.7 min (14 atoms, 150 k-points, 8 steps) on 16 vCPUs (AMD EPYC), summing to 6.7 min.", "r²SCAN single point with band energies, 2 runs (14 atoms, 384 k-points, spin-polarised): 46 s (bands at 58 k-points) and 75 s (bands at 154 k-points) on 16 vCPUs (AMD EPYC).", "Together these used 5.0 vCPU-hours."]}}